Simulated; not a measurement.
{"formula": "NaLi2CrF6", "space_group": "R3", "property": "relaxed structure and formation energy", "method": {"name": "r²SCAN+U (U = 1 eV on Cr)", "program": "dft", "known_error": "On oxides and halides with a U in our tests, it missed measured formation enthalpies by 0.03 eV per atom and volumes by 1% on average. Its competing phases and elements may have used any of our builds. Put on one zero, their energies agreed within 0.13 meV per atom in nine of ten, but about one magnetic run in fifty ended in another state."}, "notes": ["A learned potential took the relaxation's first steps, and DFT finished it. No distortion of lower symmetry was looked for, except any that an order of spins or orbitals brings, so the crystal may be unstable against one.", "The hull is built from a list of measured and predicted phases of these elements, in the same method. Most of those were relaxed by a learned potential and then loosely by DFT, which in a few left the potential's cell as it was.", "The energies of the metals with a U, and of O₂, F₂ and Cl₂, each have a shift that is fitted to measured formation enthalpies.", "In our tests on fluorides of Cr and Co, the method favoured the metal's higher valence by about 0.2 eV per metal atom, which bears on the energy above the hull.", "A label such as Li1 counts that element's sites, in the structure's order.", "The formation energy is relative to bcc Na, bcc Li, Cr's fitted energy and F₂'s fitted energy.", "In our tests on five chlorides and bromides, the gap in r²SCAN with a U was up to 1.5 eV too narrow. We have tested no fluoride, whose gap may be several eV too narrow.", "r²SCAN+U can choose the wrong magnetic order, or give one to a crystal that really has none."], "caution": "Some of these results are doubtful; see the notes after them.", "structure": {"cell": {"a": 5.131, "c": 14.176}, "sites": [["Na", "3a", 0, 0, 0], ["Li", "3a", 0, 0, 0.2052], ["Li", "3a", 0, 0, 0.7184], ["Cr", "3a", 0, 0, 0.5115], ["F", "9b", 0.0149, 0.3449, 0.107], ["F", "9b", 0.058, 0.6972, 0.2615]], "relaxed_in": "r²SCAN+U (U = 1 eV on Cr)", "before_relaxation": {"source": "a calculated one from the Alexandria database", "space_group": "R3", "cell": {"a": 5.245, "c": 14.47}, "sites": [["Na", "3a", 0, 0, 0], ["Li", "3a", 0, 0, 0.2064], ["Li", "3a", 0, 0, 0.7196], ["Cr", "3a", 0, 0, 0.5122], ["F", "9b", 0.0166, 0.3456, 0.108], ["F", "9b", 0.0582, 0.696, 0.2622]]}}, "values": {"formation_energy_eV_per_atom": -3.117, "energy_above_hull_meV_per_atom": 23, "band_gap_eV": 4.25, "gap_is_direct": true, "least_direct_gap_eV": 4.25, "density_g_per_cm3": 3.13, "volume_Å3_per_atom": 10.77, "magnetic_order": "ferromagnetic", "kind_of_order_is_decided_in_this_method": false, "net_moment_μB_per_formula_unit": 3.0, "dimensions_of_bonding": 3, "is_polar": true, "nearest_neighbours_Å": {"Li–F": 1.9, "Cr–F": 1.91, "Na–F": 2.19}, "neighbours": {"Na": "6 F (3 at 2.19 and 3 at 2.30 Å) [NaF₆ octahedron, angles 81 to 100°]", "Li1": "6 F (3 at 1.90 and 3 at 2.22 Å) [LiF₆ octahedron, uneven bonds, angles 79 to 104°]", "Li2": "6 F (3 at 1.92 and 3 at 2.31 Å) [LiF₆ octahedron, uneven bonds, angles 68 to 105°]", "Cr": "6 F (3 at 1.91 and 3 at 1.93 Å) [CrF₆ octahedron, angles 86 to 95°]", "F1": "2 Li at 1.92 and 2.22 Å, 1 Cr at 1.93 Å and 1 Na at 2.30 Å", "F2": "2 Li at 1.90 and 2.31 Å, 1 Cr at 1.91 Å and 1 Na at 2.19 Å"}, "shortest_distances_of_other_pairs_Å": {"Na–Li": 2.91, "Li–Cr": 2.93, "Li–Li": 3.67, "Na–Cr": 3.69}, "lowest_mixture_of_other_formulas": [{"formula": "Na3Li3Cr2F12", "space_group": "Ia-3d", "share_of_atoms": 0.667, "formation_energy_eV_per_atom": -3.133, "structure_is_from": "the Materials Project"}, {"formula": "Li3CrF6", "space_group": "C2/c", "share_of_atoms": 0.333, "formation_energy_eV_per_atom": -3.155, "structure_is_from": "the Materials Project"}], "energy_above_that_mixture_meV_per_atom": 23}, "notes_on_the_results": {"notes": ["The lowest orders that were compared lie within 1 meV per magnetic atom of each other, so in this method the crystal would order only below about 10 K, if at all, unless other pairs of spins couple more strongly.", "Through its 6 F, Na shares a face with 1 Li, edges with 3 Li, and corners with 3 Li and 6 Cr. Through its 6 F, Li1 shares a face with 1 Na, edges with 3 Cr, and corners with 3 Na and 6 Li (Li–F–Li 125 to 137°). Through its 6 F, Li2 shares a face with 1 Cr, edges with 3 Na, and corners with 6 Li (Li–F–Li 125 to 137°) and 3 Cr. Through its 6 F, Cr shares a face with 1 Li, edges with 3 Li, and corners with 6 Na and 3 Li.", "Another structure of this formula, one from the Materials Project in space group Fm-3m, lies 259 meV per atom above the crystal.", "The magnetic order is undecided, since the lowest states are too close to rank with confidence.", "Occupations of the d shells' natural orbitals, out of 1 for each spin, with U = 1 eV on Cr: Cr, majority 0.98 × 3, 0.24 × 2 and minority 0.20 × 2, 0.09 × 3.", "The band gap is direct, at the zone-boundary point k = (0, 0.5, 1). Both edges of the gap belong to the majority spin. The valence bands are as high at the zone-boundary point k = (0.5, 0, 0.5), to within 0.01 eV. The conduction bands are as low at a point near k = (0.15, 0.34, 0.94), to within 0.01 eV. Here k is in the reciprocal axes of the conventional cell."]}, "run_times": {"relaxation_and_ground_state": ["The learned potential PET-OMat, first guess at the structure, which DFT may not use (10 atoms): 8 s on 4 vCPUs (AMD EPYC).", "r²SCAN+U single point, 6 runs: from 7 s (10 atoms, 98 k-points, light settings) to 14 s (20 atoms, 49 k-points, spin-polarised, light settings) on 4 vCPUs (Intel Xeon), summing to 61 s.", "r²SCAN+U single point, 5 runs (spin-polarised): from 6 s (20 atoms, 54 k-points, light settings) to 19 s (20 atoms, 256 k-points) on 16 vCPUs, summing to 51 s.", "r²SCAN+U relaxation (10 atoms, 98 k-points, spin-polarised, 6 steps): 6 s on 16 vCPUs (AMD EPYC).", "r²SCAN+U single point with band energies, 2 runs (10 atoms, 8×8×8 k-mesh, spin-polarised): 19 s (bands at 92 k-points) and 20 s (bands at 47 k-points) on 16 vCPUs (Intel Xeon).", "Together these used 30 vCPU-minutes."]}}